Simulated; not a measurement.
{"title": "In(CH₃)₃(g) → In(CH₃)₂* + CH₃*, at two neighbouring rebonded atoms at a step's foot (bare Si and bare Si) on otherwise H-covered Si(001)-2×1 with rebonded SB steps", "sort": "dissociative adsorption", "process": "epitaxy on Si from the vapour, or its doping, pretreatment or contamination", "equation": "In(CH₃)₃(g) → In(CH₃)₂* + CH₃*", "surface": "H-covered Si(001)-2×1 with rebonded SB steps: a strip of the top layer, three dimers long, that repeats every eight surface spacings. The steps cross its dimer rows, and the lower terrace's first atoms are bonded to their edges. Each dangling bond bears H, except at the reacting site. The site is two neighbouring rebonded atoms at a step's foot (Si and Si), which are bare. What it costs to uncover a site isn't counted. In the equation, * marks a group on the surface.", "molecules": ["trimethylindium"], "series": [{"series": "dissociative adsorption, as the face changes (reaction: In(CH₃)₃(g) → In(CH₃)₂* + CH₃*; crystal: Si; cover of the other sites: H)", "what_changes": "the face", "here": "(001)-2×1 with rebonded SB steps, at two neighbouring rebonded atoms at a step's foot (bare Si and bare Si)"}, {"series": "dissociative adsorption, as the reaction changes (crystal: Si; face: (001)-2×1 with rebonded SB steps; cover of the other sites: H; at two neighbouring rebonded atoms at a step's foot (bare Si and bare Si))", "what_changes": "the reaction", "here": "In(CH₃)₃(g) → In(CH₃)₂* + CH₃*"}], "method": {"slab": "The slab has 7 atomic layers, and was built at the bulk's r²SCAN+rVV10 lattice constants. Its lowest two layers are held, as is the underside's ending of H. The top's reconstruction and cover were chosen, and weren't tested against others. For this record DFT relaxed all but the 128 held atoms of the slab's 294 (Si₂₀₄H₉₀), in a periodic cell of 15.37 by 30.75 Å at 90° (4.73 nm²) that is 27.5 Å high.", "dft": "Plane-wave PAW DFT in our DFT code, with a cutoff of 510 eV (around which the plane waves fade out), the single k-point (0.25, 0.25), Gaussian smearing of 0.02 eV and a dipole correction. Each gas is one molecule in a box, at the same cutoff. Structures were converged on r²SCAN+rVV10's own forces, to 0.03 eV/Å unless a doubt says otherwise, by our optimiser, in which a learned potential only chooses the next point. Each energy is then a single point with a search for lower electronic states, magnetic ones included. The values in HSE06-D3(BJ), rev-vdW-DF2 and RPBE are such single points on r²SCAN+rVV10's structures, and not those methods' own minima or saddles. RPBE has no dispersion term, so can put a state that dispersion binds, as it does a large adsorbed molecule, far too high.", "search": "Paths were searched with the potential PET-MAD (PET-MAD-S 1.6, learned from r²SCAN without spin), with D3(BJ) added. From 2 choices of reacting atoms it relaxed 104 poses with the bonds half made, tried to climb from 10 of them to saddles, and drove the bonds from 10 other starts, and found 8 paths, repeats included. 3 of the lowest paths were then tried in DFT. The record gives one that runs downhill from the gas if there is one, and otherwise the lowest, preferring those without side reactions. Each saddle has a negative curvature in DFT, and was followed down on both sides. A lower path, or another reaction altogether, may exist. Any barrier between the gas and the path's start wasn't searched for in DFT.", "zero_point_terms": "They are harmonic, from the vibrations of 20 atoms at and around the reacting bonds, with all the others held. Each is for r²SCAN+rVV10's own states, and needn't suit a method whose value is between others."}, "known_errors": ["This sort of step missed our check against measurements. Against 3 measured activation energies of hydrides' and HCl's sticking on Si(001) and Ge(001), with zero-point terms added and the lowest of our mechanisms for each, r²SCAN+rVV10 was off by 0.33 eV on average (98% of their mean size), and too low in each. On the same structures the error was 0.26 eV (77%) in HSE06-D3(BJ), 0.21 eV (62%) in rev-vdW-DF2, 0.19 eV (57%) in RPBE. An apparent activation energy of sticking is only a rough measure of the saddle's energy from the gas.", "In 94 random steps of this kind, a second search with two to four times the tries found a path more than 0.1 eV lower, or one with no barrier, in 6, where barriers averaged 1.0 eV. Six slower ones hadn't ended, and neither search can find a mechanism that wasn't among its routes.", "On our structures, mostly of non-metals, VASP's single points repeated 133 of r²SCAN+rVV10's barriers to 0.008 eV on average (1% of their mean size), and 159 reaction energies to 0.012 eV (1%). A finer k-mesh moved such values by under 0.01 eV on average (under 1%), and by 0.17 eV at most.", "Energies are electronic ones, extrapolated to no smearing, with no zero-point, thermal or entropy terms and no spin–orbit coupling. They hold for this slab and coverage, and the slab's size wasn't varied for this case."], "doubts": ["Some of these results are doubtful; see the notes after them."], "reacting_bonds": {"site_and_mechanism": "In(CH₃)₂ goes to a surface Si atom and CH₃ to the other", "bonds_to_form": ["In295–Si24", "C296–Si23"], "bonds_to_break": ["In295–C296"]}, "outcome": "One saddle was found on the path.", "values": [{"quantity": "barrier", "definition": "The energy of the saddle less that of the path's start.", "eV": null}, {"quantity": "saddle's energy from the gas", "definition": "The energy of the saddle less that of the reactants apart. It's negative where the saddle lies below the gas's level.", "eV": null}, {"quantity": "reverse barrier", "definition": "The energy of the saddle less that of the path's end.", "eV": null}, {"quantity": "largest rise", "definition": "Each method's own largest rise from one state to a later one, between the reactants and the products, among the states that it calculated. In r²SCAN+rVV10 it's from the path's start to the saddle.", "eV": null}, {"quantity": "adsorption energy", "definition": "The energy of the path's start less that of the reactants apart. It's negative where the gas binds, before it reacts. Only places near the reacting sites were searched.", "eV": {"r²SCAN+rVV10": -0.81, "HSE06-D3(BJ)": -0.88, "rev-vdW-DF2": -0.82, "RPBE": 0.11}, "agreement": "The slab's 3 methods with dispersion agree on the sign, and span 0.07 eV, or 9% of r²SCAN+rVV10's value. RPBE, without dispersion, has the opposite sign to r²SCAN+rVV10.", "zero_point_term_to_add_eV": {"r²SCAN+rVV10": 0.0}}, {"quantity": "reaction energy", "definition": "The energy of the path's end less that of the reactants apart. It's negative where the step releases energy. The product is the minimum in which this path ends, and may not be the lowest.", "eV": {"r²SCAN+rVV10": -3.29, "HSE06-D3(BJ)": -3.45, "rev-vdW-DF2": -3.22, "RPBE": -2.46}, "agreement": "The slab's 3 methods with dispersion agree on the sign, and span 0.23 eV, or 7% of r²SCAN+rVV10's value. RPBE, without dispersion, has the same sign as r²SCAN+rVV10.", "zero_point_term_to_add_eV": {"r²SCAN+rVV10": 0.08}}], "notes": ["In the potential, 1 of the 8 paths that were found reached the product with no saddle.", "No rate is given, since the barrier or the vibrations that were calculated don't support one.", "HSE06-D3(BJ)'s values are less sure, since the program warned of the saddle (dispersion reference change)."], "states": {"about": "All of these are r²SCAN+rVV10's, unless a key names another method. An atom's number is its place in the cell, and a bonded neighbour is any atom within about 1.3 times the sum of the covalent radii, which at a saddle can be a mere contact. Energies count from the surface before the step, with any arriving gas far away. An imaginary wavenumber is from DFT's curvature along a direction that the optimiser's model gave, so its size is a lower limit. Bader's charges are left out where their basins were doubtful, and on a slab with covalent bonds between like atoms, where their signs can mislead. Löwdin's are on another scale, and are too positive by the electrons that their orbitals miss, as their mean shows. Atoms' moments are Hirshfeld's. A slab's gap and edges are those of the whole thin slab at its k-points, surface states and underside included, so they aren't the material's own. Those points omit Γ, so they can overstate even the slab's gap, and serve only to compare states. Where a molecule has no bound empty level, its LUMO is a state of its box. The dipole is the whole cell's, and is positive where its positive end is on top.", "in_order": [{"state": "the surface before the step", "is": "a minimum", "bonded_neighbours_Å": {"Si23": "Si55 2.37, Si54 2.38, Si27 2.50", "Si24": "Si55 2.37, Si56 2.38, Si28 2.50"}, "loewdin_charges_e": {"Si23": 0.04, "Si24": 0.04, "mean of all atoms": 0.04}, "moments_muB": {"cell": 0.0, "Si24": 0.59, "Si23": -0.59}, "gap_eV": {"r²SCAN+rVV10": 1.2, "HSE06-D3(BJ)": 1.56}, "band_edges_from_the_vacuum_eV": {"r²SCAN+rVV10": {"highest_filled": -5.09, "lowest_empty": -3.89}, "HSE06-D3(BJ)": {"highest_filled": -5.27, "lowest_empty": -3.71}}, "dipole_e_Å": 0.45}, {"state": "the arriving gas", "is": "a molecule of InC₃H₉", "lengths_Å": {"In295–C296": 2.17}, "bonded_neighbours_Å": {"In295": "C304 2.17, C300 2.17, C296 2.17", "C296": "H298 1.09, H299 1.09, H297 1.09, In295 2.17"}, "loewdin_charges_e": {"In295": 1.01, "C296": -0.81, "mean of all atoms": 0.03}, "homo_lumo_gap_eV": {"r²SCAN+rVV10": 4.76, "HSE06-D3(BJ)": 5.4}}, {"state": "the path's start", "is": "a minimum", "energy_eV": -0.81, "lengths_Å": {"In295–Si24": 4.18, "C296–Si23": 3.78, "In295–C296": 2.19}, "bonded_neighbours_Å": {"Si23": "Si55 2.38, Si54 2.38, Si27 2.50, In295 2.88", "Si24": "Si55 2.37, Si56 2.38, Si28 2.50", "In295": "C296 2.19, C300 2.19, C304 2.19, Si23 2.88", "C296": "H299 1.09, H297 1.09, H298 1.09, In295 2.19"}, "loewdin_charges_e": {"Si23": 0.06, "Si24": 0.06, "In295": 0.79, "C296": -0.78, "mean of all atoms": 0.04}, "moments_muB": {"cell": 0.0, "Si24": 0.53, "Si23": -0.36, "In295": -0.12}, "gap_eV": {"r²SCAN+rVV10": 0.73, "HSE06-D3(BJ)": 1.01}, "dipole_e_Å": 0.32, "other_bonds_since_the_reactants": "Si23–In295 formed"}, {"state": "the saddle", "is": "a saddle", "energy_eV": -0.5, "lengths_Å": {"In295–Si24": 3.15, "C296–Si23": 2.79, "In295–C296": 2.36}, "angles_deg": {"C296–In295–Si24": 141, "In295–C296–Si23": 65}, "imaginary_wavenumber_per_cm": 306, "bonded_neighbours_Å": {"Si23": "Si55 2.39, Si54 2.41, Si27 2.49, In295 2.78", "Si24": "Si55 2.38, Si56 2.41, Si28 2.50, In295 3.15", "In295": "C300 2.17, C304 2.17, C296 2.36, Si23 2.78, Si24 3.15", "C296": "H299 1.09, H297 1.09, H298 1.10, In295 2.36"}, "loewdin_charges_e": {"Si23": 0.1, "Si24": 0.03, "In295": 0.71, "C296": -0.68, "mean of all atoms": 0.04}, "moments_muB": {"cell": 0.0, "Si24": 0.42, "Si23": -0.22, "C296": -0.18}, "gap_eV": {"r²SCAN+rVV10": 0.29, "HSE06-D3(BJ)": 0.55}, "dipole_e_Å": 0.54}, {"state": "the path's end", "is": "a minimum", "energy_eV": -3.29, "lengths_Å": {"In295–Si24": 2.59, "C296–Si23": 1.89, "In295–C296": 3.39}, "bonded_neighbours_Å": {"Si23": "C296 1.89, Si55 2.39, Si54 2.40, Si27 2.51", "Si24": "Si55 2.40, Si56 2.40, Si28 2.51, In295 2.59", "In295": "C300 2.16, C304 2.17, Si24 2.59", "C296": "H297 1.09, H299 1.09, H298 1.10, Si23 1.89"}, "loewdin_charges_e": {"Si23": 0.37, "Si24": -0.09, "In295": 0.76, "C296": -0.71, "mean of all atoms": 0.04}, "gap_eV": {"r²SCAN+rVV10": 1.42, "HSE06-D3(BJ)": 1.85}, "dipole_e_Å": 0.72}]}, "structures": {"about": "Positions in Å of the reacting groups and the atoms that hold them, with the vacuum along +z. The slab is periodic in its plane, so two bonded atoms may be printed a cell apart. The minima and saddles are r²SCAN+rVV10's.", "the path's start": "Si23 7.71 10.67 13.67; Si24 11.52 10.66 13.67; Si27 7.74 13.16 13.56; Si28 11.47 13.16 13.55; Si54 5.76 9.87 12.55; Si55 9.62 9.82 12.54; Si56 13.46 9.87 12.55; In295 8.40 9.66 16.27; C296 6.36 9.12 16.84; H297 5.93 8.42 16.13; H298 6.39 8.63 17.82; H299 5.73 10.00 16.91; C300 9.77 8.01 15.79; H301 9.46 7.53 14.86; H302 10.80 8.34 15.69; H303 9.72 7.25 16.58; C304 9.24 11.60 16.84; H305 9.78 11.51 17.78; H306 9.95 11.96 16.08; H307 8.44 12.34 16.96", "the saddle": "Si23 7.77 10.67 13.71; Si24 11.44 10.65 13.73; Si27 7.75 13.15 13.55; Si28 11.46 13.14 13.56; Si54 5.78 9.87 12.61; Si55 9.61 9.85 12.43; Si56 13.43 9.87 12.61; In295 9.29 10.01 15.94; C296 6.97 9.66 16.18; H297 6.60 8.78 15.66; H298 7.13 9.44 17.24; H299 6.29 10.51 16.09; C300 10.02 7.97 16.00; H301 9.80 7.49 15.04; H302 11.09 7.93 16.17; H303 9.50 7.42 16.78; C304 9.73 11.79 17.10; H305 9.37 11.66 18.12; H306 10.80 11.99 17.13; H307 9.23 12.65 16.66", "the path's end": "Si23 7.72 10.62 13.76; Si24 11.50 10.62 13.79; Si27 7.75 13.13 13.57; Si28 11.46 13.12 13.55; Si54 5.78 9.88 12.56; Si55 9.62 9.86 12.52; Si56 13.44 9.88 12.57; In295 11.05 9.92 16.24; C296 7.73 10.01 15.55; H297 7.96 8.95 15.61; H298 8.46 10.57 16.15; H299 6.76 10.18 16.02; C300 10.72 7.87 16.84; H301 10.23 7.31 16.05; H302 11.68 7.38 17.05; H303 10.11 7.84 17.74; C304 10.85 11.60 17.60; H305 10.39 11.31 18.54; H306 11.84 12.02 17.81; H307 10.26 12.39 17.13"}, "notes_on_the_results": {"doubts": ["Another proposed path, which might be lower, came to nothing in DFT. The path has a hump, at which no saddle was found.", "One of the potential's lowest adsorbed complexes reacted as DFT relaxed it, by this step or another, so there may be a way with no barrier, or a deeper well before the saddle."]}, "run_times": ["relaxations with the learned potential PET-MAD and D3(BJ) (294 atoms): 71 s on 8 vCPUs (AMD EPYC).", "r²SCAN+rVV10 relaxation in our DFT code, with the learned potential PET-MAD choosing the steps, 4 runs (294 atoms): 147 to 1,146 s each on 16 vCPUs (AMD EPYC, Intel Xeon).", "a run of our DFT code that needed more memory, 4 runs (294 atoms): 276 to 494 s each on 16 vCPUs (AMD EPYC, Intel Xeon).", "r²SCAN+rVV10 single point in our DFT code, with a search for lower electronic states, 10 runs (294 to 307 atoms): 301 to 1,131 s each on 32 vCPUs (AMD EPYC, Intel Xeon).", "search for the step's paths with the learned potential PET-MAD and D3(BJ) (307 atoms): 4,358 s on 16 vCPUs (Intel Xeon).", "r²SCAN+rVV10 relaxation in our DFT code, with the learned potential PET-MAD choosing the steps, 3 runs (294 to 307 atoms): 691 to 1,192 s each on 32 vCPUs (AMD EPYC, Intel Xeon).", "r²SCAN+rVV10 relaxation of a molecule in our DFT code, with the learned potential PET-MAD choosing the steps (13 atoms): 17 s on 8 vCPUs (AMD EPYC).", "r²SCAN+rVV10 single point of a molecule in our DFT code, with a search for lower electronic states (13 atoms): 26 s on 8 vCPUs (AMD EPYC).", "r²SCAN+rVV10 search for saddles and their ends in our DFT code, with the learned potential PET-MAD choosing the steps (307 atoms): 35,680 s on 32 vCPUs (Intel Xeon).", "rev-vdW-DF2 single point of a molecule in our DFT code, with a search for lower electronic states (13 atoms): 21 s on 8 vCPUs (AMD EPYC).", "RPBE single point of a molecule in our DFT code, with a search for lower electronic states (13 atoms): 12 s on 8 vCPUs (AMD EPYC).", "HSE06-D3(BJ) single point of a molecule in our DFT code, with a search for lower electronic states (13 atoms): 28 s on 8 vCPUs (AMD EPYC).", "rev-vdW-DF2 single point in our DFT code, with a search for lower electronic states (294 atoms): 309 s on 32 vCPUs (AMD EPYC).", "RPBE single point in our DFT code, with a search for lower electronic states (294 atoms): 213 s on 32 vCPUs (AMD EPYC).", "HSE06-D3(BJ) single point in our DFT code, with a search for lower electronic states (294 atoms): 51 s on one H200.", "rev-vdW-DF2 single points on 3 structures in our DFT code, with a search for lower electronic states (307 atoms): 966 s on 32 vCPUs (AMD EPYC).", "RPBE single points on 3 structures in our DFT code, with a search for lower electronic states (307 atoms): 1,752 s on 32 vCPUs (Intel Xeon).", "HSE06-D3(BJ) single points on 3 structures in our DFT code, with a search for lower electronic states (307 atoms): 187 s on one H100.", "r²SCAN+rVV10 force constants by finite differences in our DFT code (307 atoms): 10,813 s on 16 vCPUs (Intel Xeon).", "r²SCAN+rVV10 force constants by finite differences in our DFT code (13 atoms): 400 s on 8 vCPUs (AMD EPYC).", "r²SCAN+rVV10 force constants by finite differences in our DFT code, 3 runs (294 to 307 atoms): 4,057 to 25,522 s each on 32 vCPUs (AMD EPYC, Intel Xeon)."]}